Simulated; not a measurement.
{"formula": "KNa3Ag2P2", "space_group": "Pm", "property": "refractive index and optical absorption", "method": {"name": "r²SCAN by independent particles, moved to HSE06's gap, without excitons, local fields, phonons or spin–orbit coupling", "program": "dft", "known_error": "In our tests on 54 crystals with direct gaps over 1.2 eV, it missed the refractive index measured below the gap by 3% on average, while Abbe numbers were about a quarter too high, and absorption near the edge was often only half the measured."}, "notes": ["The onsets share the error of HSE06's gap. In our tests on 80 compounds of Cu or Ag, HSE06 missed the measured gap by 0.35 eV on average, and was usually too narrow.", "Coordinates of k are in the reciprocal axes of the conventional cell."], "structure": {"cell": {"a": 5.675, "b": 5.643, "c": 5.95, "beta": 101.72}, "sites": [["K", "1a", 0, 0, 0], ["Na", "1a", 0.3529, 0, 0.6557], ["Na", "1b", 0.08, 0.5, 0.3771], ["Na", "1b", 0.7189, 0.5, 0.707], ["Ag", "2c", 0.5408, 0.252, 0.1873], ["P", "1a", 0.7958, 0, 0.469], ["P", "1b", 0.2779, 0.5, 0.9051]], "relaxed_in": "r²SCAN", "starting_structure": "a calculated one from the Open Quantum Materials Database"}, "values": {"refractive_index_at_long_wavelengths": 2.8, "electronic_permittivity": 7.93, "refractive_index_at_589_nm": 3.63, "refractive_index_at_589_nm_by_polarisation": {"at 36° from c": 2.84, "along b": 4.42, "at 48° from a": 3.64}, "birefringence_at_long_wavelengths": 0.652, "birefringence_at_589_nm": 1.58, "abbe_number": null, "onset_of_direct_absorption_at_1_per_μm_eV": 1.77, "onset_above_band_gap_eV": 0.45, "onset_of_direct_absorption_at_10_per_μm_eV": 1.96, "direct_absorption_at_589_nm_per_μm": 24, "efficiency_of_an_ideal_solar_cell_0.5_μm_thick_by_direct_absorption_percent": 20.3}, "ground_state": {"method": "r²SCAN", "program": "dft", "energy_above_hull_meV_per_atom": 26, "magnetic_order": "none"}, "notes_on_the_results": {"notes": ["Every transition is moved up by 0.29 eV, which makes the least direct gap 1.61 eV, as in HSE06. The band gap in HSE06 is 1.32 eV, and without phonons nothing is absorbed between the two.", "The transition across r²SCAN's least direct gap, at the zone-boundary point k = (0.5, 0, −0.5), is weak: its Kane energy 2|p|²/m is 0.62 eV, as a mean over polarisations. The first transition at that point whose mean Kane energy is 1 eV or more lies 0.36 eV higher.", "Some polarisation reaches 1 per μm at 1.64 eV, and at 1.95 eV all of them do, a spread of 0.31 eV. The first polarisation lies at 36° from c and the last at 32° from a, 74° apart.", "Up to 9 eV, the mean ε₂, smoothed by 0.1 eV, has peaks of 8.2 at 2.1 eV and 11 at 3.8 eV.", "Light of 589 nm lies above the direct gap, so the index there is the real part of a complex one, which we haven't tested and which can change fast with the wavelength. The mean index doesn't rise from 656 nm to 486, where it is 3.81 and 3.24, so it has no Abbe number.", "The mean indices, the absorption, its onsets and the efficiency are from n and k averaged over the three principal polarisations, whose permittivities are the eigenvalues of the complex tensor. The electronic permittivity is the mean of those eigenvalues in the static limit, and so needn't be the mean index squared. At 589 nm the three polarisations have indices of 2.84, 3.64 and 4.42, and coefficients 4πk/λ of 4.5, 2.7 and 64 per μm. The onsets that are given for single polarisations are for linear ones, which needn't be these. Where the polarisations differ much, a real film or powder can be far from their mean, depending on its grains' size and orientation.", "Sunlight (AM1.5G) offers 35.5 mA/cm² above the band gap of 1.32 eV, of which a film 500 nm thick on a mirror, with no reflection at its front, absorbs 21.9 by direct transitions. With only the radiative loss of a perfect absorber with that gap, a film's efficiency would be 20.3%.", "The remaining notes are on the crystal's structure and ground state.", "At its size, the gap in r²SCAN is typically 20 to 40% too narrow, by our tests, and can be under half the real one."]}, "run_times": {"this_property": ["HSE06 single point with band energies (8 atoms, 90 k-points, bands at 7 k-points): 28 s on 16 vCPUs (Intel Xeon).", "r²SCAN single point with independent-particle optics (8 atoms, 90 k-points, 78 bands, k·p interpolation between the k-points): 57 s on 4 vCPUs (Intel Xeon).", "r²SCAN single point with independent-particle optics (8 atoms, 90 k-points, 1 k-point for the optics, 13 empty bands): 23 s on 4 vCPUs (Intel Xeon).", "Together these used 13 vCPU-minutes."]}}